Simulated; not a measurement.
{"formula": "Zn3ScGaO6", "space_group": "R3m", "property": "band gap", "method": {"name": "HSE06, without phonons or spin–orbit coupling, but for the values that name the coupling", "program": "dft", "known_error": "In our tests on 31 oxides and halides of Zn, Cd, Ga, In, Ge, Sn or Sb, HSE06's gap was nearly always narrower than the measured one, by 0.55 eV on average."}, "notes": ["Coordinates of k are in the reciprocal axes of the conventional cell."], "values": {"band_gap_eV": 3.41, "gap_type": "direct", "valence_top_at": "Γ", "conduction_bottom_at": "Γ", "least_direct_gap_eV": 3.41, "band_gap_with_spin_orbit_eV": 3.39}, "structure": {"cell": {"a": 3.256, "c": 41.267}, "sites": [["Zn", "3a", 0, 0, 0], ["Zn", "3a", 0, 0, 0.1263], ["Zn", "3a", 0, 0, 0.5225], ["Sc", "3a", 0, 0, 0.2613], ["Ga", "3a", 0, 0, 0.3965], ["O", "3a", 0, 0, 0.0633], ["O", "3a", 0, 0, 0.174], ["O", "3a", 0, 0, 0.3487], ["O", "3a", 0, 0, 0.4445], ["O", "3a", 0, 0, 0.57], ["O", "3a", 0, 0, 0.9527]], "relaxed_in": "r²SCAN", "starting_structure": "a calculated one, made by putting other elements into a structure from the Materials Project or the Crystallography Open Database and relaxing it with the learned potential PET-OMat"}, "ground_state": {"method": "r²SCAN", "program": "dft", "energy_above_hull_meV_per_atom": 24, "band_gap_eV": 2.14, "magnetic_order": "none"}, "notes_on_the_results": {"notes": ["The valence bands are as high at the zone-boundary point k = (0, 0, 1.5), to within 0.01 eV.", "The gap with spin–orbit coupling is HSE06's, less the 0.02 eV that the coupling takes from the gap in r²SCAN on this structure."]}, "run_times": {"this_property": ["HSE06 single point with band energies (11 atoms, 100 k-points, bands at 1 k-point): 30 s on 16 vCPUs (Intel Xeon).", "r²SCAN+SOC single point with band energies (11 atoms, 100 k-points, with a search for the band edges over many further k-points): 22 s on 16 vCPUs (AMD EPYC).", "Together these used 14 vCPU-minutes.", "Of these, the runs added for a study of the band edges with spin–orbit coupling (methods run: r²SCAN+SOC) used 5.9 vCPU-minutes.", "A calculation may also rest on runs that weren't added for it."]}}